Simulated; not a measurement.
{"property": "capture of carriers at a defect's level", "host": "wurtzite AlN", "formula": "AlN", "space_group": "P6_3mc", "defect": "Ge on a site of Al next to Si on a site of Al", "symbol": "Ge_Al–Si_Al", "level": "(-1/-2)", "series": ["Capture at the levels of Ge_Al–Si_Al in wurtzite AlN", "Capture at the (-1/-2) level of Ge_Al in wurtzite AlN, alone and with a neighbouring defect", "Capture at the (-1/-2) level of Si_Al in wurtzite AlN, alone and with a neighbouring defect"], "method": "Every value is calculated by DFT, and not measured, in our plane-wave PAW DFT code. Each is under its method's name: the screened hybrid HSE06; DD-r²SCAN, which is r²SCAN with a share of 1/ε∞ = 0.236 of unscreened exact exchange; the middle-range hybrid HISS; or plain r²SCAN, whose gap is too narrow. The cell has 160 sites, on r²SCAN's lattice, with one mean-value k-point and smooth cutoffs centred on 480 eV (HSE06 and HISS) and 510 eV (DD-r²SCAN and r²SCAN). Each charge's start came from a search of many sites, shapes and spins in r²SCAN and HSE06, on an earlier build. HSE06 relaxed those starts. To find two states that a downhill path joins, one charge's structure is then given the other charge and relaxed. Each method relaxed both states at those spins, and followed each along the line through the minima, with closed shells kept unpolarised. Lower electronic states were searched for at both minima's structures, and not at the other points. The points take a looser SCF tolerance than the default, which moved a test's energy by under 0.2 meV. Where the carrier leaves its orbital on the defect, the difference of the two curves is extended as a straight line. Levels have Kumagai and Oba's correction (Phys. Rev. B 89, 195205), and count from that method's own band edges. The ions beyond the cell are added, as a second vibration that a point charge displaces, to the relaxation energies, Huang–Rhys factors, light, barriers and cross-sections. Cross-sections follow Alkauskas, Yan and Van de Walle (Phys. Rev. B 90, 075202), on each method's anharmonic curves. All take HSE06's electron–phonon coupling with the bands within 26 meV of the edge, uncorrected for the cell's charge, and a point charge's Sommerfeld factor at HSE06's harmonic mean mass. That analysis is by our own code. There is no spin–orbit coupling, dispersion term, vibrational entropy or narrowing of the gap by vibrations.", "lab_check": {"result": "This kind missed most of the marks that were set before it was compared with measurements. Only its levels passed. The figures are HSE06's, mostly for Si, Ge and GaN, and no gate oxide or silicon nitride was checked.", "levels": "Passed in HSE06 and DD-r²SCAN, and missed in the other two. 55 of 57 were found, and missed by 0.13 eV on average (10% of the gap), and by up to 0.67. DD-r²SCAN's missed by 0.13, HISS's by 0.18 and r²SCAN's by 0.28. Differences within a host missed by 0.14 eV, which is 90% of their mean size, though those over 0.2 eV had the right sign in 93% of pairs. The only three in oxides (Ga₂O₃ and ZnO) were all about 0.4 eV too shallow (34 to 71% of their depth). HSE06's gaps of GaN and AlN are 8% too narrow, and the other hybrids' 5 to 16% too wide. Oxides' gaps may be further off.", "relaxation_energies": "Missed. 20 were too large by 0.17 eV on average (53% of the measured mean), as an offset and not a factor, and the other hybrids' were larger still. In GaN about 0.07 eV of that comes from how the measured ones are defined. Changes within a host were good to 28%, and those over 0.1 eV had the right sign in 96% of pairs. Ten phonon energies were 37% too low, largely as they leave out the ions beyond the cell.", "light": "Missed. All 16 energies were too low, by 0.45 eV on average (17%; DD-r²SCAN's missed by 12% and HISS's by 11%) and by up to 1.3 in ZnO, though changes over 0.2 eV within a host all had the right sign. Ten widths in GaN were within 11% on average, but their order was unreliable.", "cross_sections": "Missed badly. 30 of 44 got a value. The 16 that release under three times their relaxation energy were off by a median factor of 10, and by up to 10⁵. The other 14 were off by a median factor of about 6,000, and by up to 10¹⁰ or more, nearly all too low, as were all 7 at attractive centres.", "barriers": "Missed. The cross-sections' own had a value for only 11, which missed by 0.02 eV on average, or as much as their size. Of the 16 classical barriers on the curves, 8 were under 0.1 eV, and the rest were 0.12 to 2.3 eV. So a high barrier or a small cross-section here doesn't show that the real capture is slow."}, "known_error": "A random sample, of 69 levels of 25 defects, was repeated in HSE06 in a cell about twice as large, at one k-point. In gaps over 2 eV the levels moved by 0.3% of the gap on average, the relaxation energies by 1.5% of their mean and the barriers by 5% of theirs. In narrower gaps those were 1.3%, 7% and 27%, the last mostly in a few cases. Cross-sections typically moved under twofold, but at worst by over 10⁵ (in Ge). By the later, fuller set of those repeats, about one in nine distances between the minima, and one in seven Huang–Rhys factors, moved by 10% or more. Searching 26 crossings in all coordinates changed their barriers by about 20% of their mean, and lowered 5 by over 0.1 eV. In a small cell, VASP's HSE06 repeated 172 sums of the two relaxation energies to 0.3% of their mean in the wider gaps, and to 0.5% in the narrower. In one more it ended in another electronic state, and was 55% higher. A barrier that rests on an extended curve is rough. Searching 61 defects again, with three times the random moves, found a lower state at 7 of their 183 stable charges (4%).", "definitions": "Q is the mass-weighted distance along the straight line from the higher charge's minimum (x = 0) to the lower's (x = 1). A charge's relaxation energy is its energy at the other's structure above its own minimum. Its phonon energy is from the cell's curvature along Q about that minimum, and its Huang–Rhys factor counts the phonons in its relaxation. A barrier on the curves is the least classical energy at which the two states meet, with the carrier at its band's edge. Tunnelling or a crossing off the line can make a real activation energy far lower, and a repulsive centre's field adds to it. Marcus's is (released − λ)²/4λ, for the mean relaxation energy λ, where the two are within twofold. A capture is inverted if it releases more than the final charge's relaxation energy. Light's energies are vertical ones, between the level and that band's edge. They're given where they lie in the gap and both charges keep the carrier on the defect, and don't show that it glows. A width is at half height, for a Gaussian. It takes one vibration along the line for all those in the cell, and so is narrower than they would give wherever soft and stiff ones both take part. A cross-section is for direct capture by many phonons alone, into one final structure, and is the coefficient over √(3kT/m), with the density-of-states mass. It leaves out capture through excited or hydrogen-like states, other vibrations, Auger capture and light, so a real one can be far larger. The carrier is taken to be in its band, though many oxides trap holes by themselves. A host's atom between the sites, with an empty site beside it, has sometimes just swung aside by about 1 Å, with its bonds whole. A small v is a vacancy.", "notes_with_values_in_HSE06_unless_they_name_another_method": ["Some of these results are doubtful; see the notes after them."], "band_gap_eV": {"HSE06": 5.59, "DD-r²SCAN": 6.65, "HISS": 6.62, "r²SCAN": 4.91}, "level_above_valence_band_eV": {"HSE06": 5.3, "DD-r²SCAN": 5.91, "HISS": 5.89, "r²SCAN": 4.79}, "distance_between_the_minima_u½Å": {"HSE06": 1.7, "DD-r²SCAN": 1.67, "HISS": 1.67, "r²SCAN": 1.7}, "longest_move_of_an_atom_Å": {"HSE06": 0.15, "DD-r²SCAN": 0.14, "HISS": 0.14, "r²SCAN": 0.14}, "part_of_each_relaxation_energy_from_ions_beyond_the_cell_eV": 0.2, "states": [{"charge": -1, "net_spin_μB": 1, "structure_in_HSE06": "One Ge lies 0.33 Å from a 4-fold site of Al, with 4 N at 2.03 to 2.62 Å. One Si lies on a 4-fold site of Al, with 4 N at 1.67 to 1.81 Å. Those two atoms are 3.47 Å apart. Of the host's other atoms, these have drawn together: N–Al from 3.08 to 1.99 Å.", "relaxation_energy_eV": {"HSE06": 0.89, "DD-r²SCAN": 0.92, "HISS": 0.95, "r²SCAN": 0.87}, "phonon_energy_meV": {"HSE06": 45, "DD-r²SCAN": 47, "HISS": 48, "r²SCAN": 44}, "Huang_Rhys_factor": {"HSE06": 17.0, "DD-r²SCAN": 17.0, "HISS": 17.0, "r²SCAN": 17.0}}, {"charge": -2, "net_spin_μB": 0, "structure_in_HSE06": "One Ge lies 0.46 Å from a 4-fold site of Al, with 3 N at 2.09 to 2.52 Å and 2 Al at 2.68 to 2.69 Å. One Si lies on a 4-fold site of Al, with 4 N at 1.65 to 1.81 Å. Those two atoms are 3.62 Å apart. Of the host's other atoms, these have drawn together: N–Al from 3.08 to 1.97 Å.", "relaxation_energy_eV": {"HSE06": 0.88, "DD-r²SCAN": 0.93, "HISS": 0.95, "r²SCAN": 0.86}, "phonon_energy_meV": {"HSE06": 46, "DD-r²SCAN": 48, "HISS": 49, "r²SCAN": 45}, "Huang_Rhys_factor": {"HSE06": 17.0, "DD-r²SCAN": 17.0, "HISS": 17.0, "r²SCAN": 16.0}}], "electron_capture": {"reaction": "Ge_Al–Si_Al(-1) + e⁻ → Ge_Al–Si_Al(-2)", "centre": "repulsive", "energy_released_eV": {"HSE06": 0.29, "DD-r²SCAN": 0.74, "HISS": 0.73, "r²SCAN": 0.11}, "barrier_on_the_curves_eV": {"DD-r²SCAN": 0.01, "HISS": 0.01}, "Marcus's_barrier_eV": {"HSE06": 0.1, "DD-r²SCAN": 0.01, "HISS": 0.01, "r²SCAN": 0.16}, "absorbed_light_that_frees_the_carrier_eV": {"HSE06": 1.18, "DD-r²SCAN": 1.66, "HISS": 1.68, "r²SCAN": 0.99}, "doubts_on_the_cross_section": "With the coupling at Ge_Al–Si_Al(-1) instead, HSE06 gives 5.7e-18 cm².", "direct_multiphonon_cross_section_at_300_K_cm²": {"HSE06": 2.6e-21, "DD-r²SCAN": 7.3e-20, "HISS": 6.6e-20, "r²SCAN": 1.9e-22}, "its_range_among_the_hybrids_in_decades": 1.4, "in_HSE06": {"coupling_eV_per_u½Å": 0.0021, "coupling_taken_at": "Ge_Al–Si_Al(-2)", "Sommerfeld_factor_at_300_K": 0.0077, "coefficient_at_300_K_cm³_per_s": 5.6e-14, "cross_section_cm²": {"150 K": 2.6e-22, "450 K": 8.9e-21}, "its_activation_energy_near_300_K_eV": 0.08}}, "hole_capture": {"reaction": "Ge_Al–Si_Al(-2) + h⁺ → Ge_Al–Si_Al(-1)", "centre": "attractive", "energy_released_eV": {"HSE06": 5.3, "DD-r²SCAN": 5.91, "HISS": 5.89, "r²SCAN": 4.79}, "barrier_rests_on_an_extended_curve_in": "HSE06, DD-r²SCAN, HISS and r²SCAN", "barrier_on_the_curves_eV": {"HSE06": "over 2.5", "DD-r²SCAN": "over 2.5", "HISS": "over 2.5", "r²SCAN": "over 2.5"}, "Marcus's_barrier_eV": {"HSE06": "over 2.5", "DD-r²SCAN": "over 2.5", "HISS": "over 2.5", "r²SCAN": "over 2.5"}, "emitted_light_eV": {"HSE06": 4.41, "DD-r²SCAN": 4.99, "HISS": 4.94, "r²SCAN": 3.92}, "its_width_at_0_K_eV": {"HSE06": 0.54, "DD-r²SCAN": 0.55, "HISS": 0.56, "r²SCAN": 0.53}, "doubts_on_the_cross_section": "In HSE06 the capture releases over three times its relaxation energy, where one vibration gives far too little, and other routes usually take over. An attractive centre often captures much faster through its hydrogen-like states.", "direct_multiphonon_cross_section_at_300_K_cm²": {"HSE06": "under 1e-24", "DD-r²SCAN": "under 1e-24", "HISS": "under 1e-24", "r²SCAN": "under 1e-24"}, "in_HSE06": {"coupling_eV_per_u½Å": 0.03, "coupling_taken_at": "Ge_Al–Si_Al(-1)", "Sommerfeld_factor_at_300_K": 32.0}}, "agreement_between_methods": {"the_level_lies": {"in the gap's upper half": "HSE06, DD-r²SCAN, HISS and r²SCAN"}, "the_lower_barrier_on_the_curves_is": {"the electron's": "HSE06, DD-r²SCAN, HISS and r²SCAN"}, "the_electron's_capture_is": {"not inverted": "HSE06, DD-r²SCAN, HISS and r²SCAN"}, "the_hole's_capture_is": {"inverted": "HSE06, DD-r²SCAN, HISS and r²SCAN"}, "range_of_λ_among_the_hybrids_as_percent_of_its_mean": 7}, "atoms_in_HSE06": {"orbital_that_takes_the_carrier": "By Löwdin's projections at x = 0.5 and one k-point, which can make like atoms differ, it has 49% on Ge1 (mostly p) and 7% on N1 (mostly p), and 3% on the half of the atoms that is furthest from the defect.", "bonds_and_near_distances_that_change_most_Å_from_-1_to_-2": ["N7–Al1 1.916 → 1.988", "N8–Al2 1.916 → 1.983", "N5–Ge1 2.026 → 2.088", "N6–Ge1 2.027 → 2.088", "Al4–N9 1.922 → 1.956", "Al3–N5 1.860 → 1.826"], "columns": "atom | place at x = 0, in Å from the defect's middle | move to x = 1, in Å | moments at x = 0 and 1, in μB | Bader charges likewise", "nearest_atoms": ["Ge1 | -0.91 0.53 1.38 | -0.09 0.06 0.08 | 0.38 0.00 | 0.56 -0.06", "Si1 | 0.91 -0.53 -1.38 | 0.02 -0.01 -0.02 | 0.01 0.00 | 3.13 3.13", "N1 | 1.14 -0.67 0.28 | 0.12 -0.07 -0.06 | 0.07 0.00 | -2.39 -2.43", "N2 | 2.34 0.36 -1.97 | 0.01 0.01 -0.03 | 0.00 0.00 | -2.47 -2.47", "N3 | 0.85 -2.22 -1.97 | -0.01 -0.01 -0.03 | 0.00 0.00 | -2.47 -2.47", "N4 | -0.57 0.33 -1.93 | 0.01 -0.01 -0.01 | 0.00 0.00 | -2.46 -2.46", "N5 | -0.70 2.32 0.44 | 0.04 0.05 -0.04 | 0.04 0.00 | -2.30 -2.32", "N6 | -2.35 -0.56 0.45 | -0.01 -0.05 -0.03 | 0.04 0.00 | -2.30 -2.32", "Al1 | -2.25 3.05 1.20 | 0.02 -0.10 0.04 | 0.06 0.00 | 2.48 2.47", "Al2 | -3.77 0.42 1.19 | 0.09 0.03 0.04 | 0.06 0.00 | 2.48 2.47", "Al3 | 0.84 3.08 1.16 | 0.01 -0.01 -0.01 | 0.01 0.00 | 2.48 2.48", "Al4 | 0.85 -0.50 3.75 | -0.03 0.01 -0.05 | 0.02 0.00 | 2.48 2.47", "N7 | -2.26 4.87 0.59 | 0.00 -0.03 0.01 | 0.00 0.00 | -2.48 -2.48", "N8 | -5.35 -0.48 0.58 | 0.03 0.01 0.02 | 0.00 0.00 | -2.48 -2.48", "N9 | 0.96 -0.56 5.66 | 0.00 0.00 -0.02 | 0.00 0.00 | -2.48 -2.48"]}, "curves_in_HSE06": {"columns": "x | Q in u½Å | the cell's energy in eV above its own minimum, of Ge_Al–Si_Al(-1) | of Ge_Al–Si_Al(-2). Brackets mark a point that the curve leaves out, as one charge's electrons are changing their state there or before it, and a dash one that wasn't obtained.", "points": ["-2.15 | -3.65 | (2.281) | –", "-1.44 | -2.45 | 1.348 | (2.851)", "-0.93 | -1.58 | 0.593 | (2.169)", "-0.45 | -0.76 | 0.140 | 1.358", "0.00 | 0.00 | 0.000 | 0.682", "0.25 | 0.42 | 0.044 | 0.392", "0.50 | 0.85 | 0.174 | 0.177", "0.75 | 1.27 | 0.390 | 0.045", "1.00 | 1.70 | 0.690 | 0.000", "1.44 | 2.45 | 1.416 | 0.145", "1.89 | 3.22 | 2.406 | 0.607", "2.35 | 4.00 | 3.641 | 1.407", "2.82 | 4.80 | (5.191) | 2.609"]}, "host_crystal": {"primitive_cell_Å": ["3.1071 0.0000 0.0000", "-1.5536 2.6908 0.0000", "0.0000 0.0000 4.9789"], "supercell_matrix": [[-4, 0, 0], [1, -2, 2], [2, 5, 0]], "nearest_image_Å": 12.4, "means_over_directions_in_r²SCAN": {"optical_permittivity": 4.24, "static_permittivity": 8.23, "mean_longitudinal_optical_phonon_meV": 113}, "masses_of_one_band_and_valley_in_HSE06": {"electron": {"density_of_states": 0.3, "harmonic_mean": 0.3}, "hole": {"density_of_states": 1.6, "harmonic_mean": 0.64}}}, "notes_on_the_results": {"notes_with_values_in_HSE06_unless_they_name_another_method": ["Ge_Al–Si_Al(-1) is never the lowest charge (a negative U), by at least 0.05 eV: 0 and -2 are equal at 5.36 eV from the valence band's edge."]}, "run_times": ["HSE06 relaxation and search for lower electronic states in our DFT code, 3 runs (160 atoms): 19 to 25 s each on one H100.", "HSE06 in our DFT code: both charges' relaxations, the points of both curves, and the searches for lower electronic states (160 atoms): 114 s on one H100.", "HSE06 relaxation of the perfect supercell, and band edges in the primitive cell, in our DFT code (160 atoms): 16 s on one H200.", "HSE06 electron–phonon couplings with the band edges in our DFT code (160 atoms): 79 s on one H100.", "DD-r²SCAN in our DFT code: both charges' relaxations, the points of both curves, and the searches for lower electronic states (160 atoms): 161 s on one H100.", "DD-r²SCAN relaxation of the perfect supercell, and band edges in the primitive cell, in our DFT code (160 atoms): 17 s on one H200.", "HISS in our DFT code: both charges' relaxations, the points of both curves, and the searches for lower electronic states (160 atoms): 165 s on one H100.", "HISS relaxation of the perfect supercell, and band edges in the primitive cell, in our DFT code (160 atoms): 34 s on one H200.", "r²SCAN in our DFT code: both charges' relaxations, the points of both curves, and the searches for lower electronic states (160 atoms): 429 s on 32 vCPUs (Intel Xeon 6975P-C).", "r²SCAN relaxation of the perfect supercell, and band edges in the primitive cell, in our DFT code (160 atoms): 12 s on one H200."]}